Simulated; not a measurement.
{"material": "AlN with Li on 8.33% of the cation sites and P on 8.33% of the cation sites, stress-free", "series": ["AlN with 4 Li on cation sites and 4 X on cation sites, in a cell of 48 formula units, stress-free: the element X changes", "AlN with n Li on cation sites and n P on cation sites, in a cell of 48 formula units, stress-free: the number n changes"], "method": "Plane-wave PAW DFT in our DFT code, with static nuclei, in a neutral periodic cell of 48 formula units, Al40Li4P4N48. Structures were searched with the learned potential PET-MAD, which also proposed the steps, and relaxed on r²SCAN+rVV10's forces at the k-point (¼, ¼, ¼). Values in r²SCAN, PBEsol and LDA are each relaxed again in that functional, on its own lattice, and HSE06's are single points on the r²SCAN+rVV10 structures. Energies, gaps and charges are taken on four k-points that include Γ, after a search for lower electronic states, which also tries spin in the main method, and in the others if the gap is narrow. A gap is between the last filled and the first empty level there, a defect's included. The smooth cutoff is centred at 570 eV, or 510 eV in HSE06. The cell's size and c/a are free, and it keeps its hexagonal shape. The cations are in one fixed quasi-random arrangement. Coordinations are Hoppe's effective ones, with their weighted bond lengths. The dopants' and vacancies' sites aren't searched again in the reversed state, so it can differ in energy. Uniform reversal is a climbing elastic band on which the columns of atoms along c are held in step. The atoms are otherwise free. A barrier is its top over the starting state. That top wasn't tested for a second unstable direction, so a lower way may lie beside it. The polarisation is half the charge that a reversal moves along c, by Berry phases. Those phases, and the images' and the reversed state's energies, are at (¼, ¼, ¼). The steepest slope is the field along c at which the band's own path would run downhill throughout. Nothing is relaxed in a field, so it only estimates the intrinsic coercive field. Real films switch by nuclei and moving walls, at lower fields. The free path holds no atoms, and its barrier depends on the cell's size. It was searched with PET-MAD, on which its way between the saddles rests. The other methods have only the saddle that is highest in the main one.", "known_errors": ["The checks against measurements give mean differences, for r²SCAN+rVV10 unless another method is named. Our marks were set beforehand. A value's is in brackets, and changes between compositions or stresses have to be within 50% of their size, with 80% going the right way.", "The polarisation, against the remanent one of AlScN, AlBN, AlYN, AlGdN, GaScN and ZnMgO films: 7% off on 15 values (mark 10%); the changes are 37% off; 6 of 6 go the right way. This met our marks.", "The steepest slope of a uniform reversal's energy against its polarisation, in stress-free cells, against alloy films' coercive fields: 4.0 times as large on 9 values (mark 50%). This missed our marks. In clamped AlScN it's 6 times. Films switch by nuclei and moving walls.", "That slope's relative changes, against those of coercive fields: the changes are 39% off; 12 of 14 go the right way. This met our marks.", "Barriers have no measured values. Other dopants weren't checked, nor the effects of vacancies.", "VASP's r²SCAN+rVV10 differs by 1% on 6 barriers (of 228 meV per formula unit on average).", "In undoped crystals, on 24 barriers (of 409 meV per formula unit on average), the differences from the RPA are 3% for r²SCAN+rVV10, 4% for r²SCAN, 8% for PBEsol, 4% for LDA and 2% for HSE06.", "The free path is searched twice, the second time harder, and the lower sound one is kept. ", "Our DFT code warns that the Berry phases' mesh is coarse, but 2×2×4 k-points changed 7 polarisations by 0.2% at most.", "Another quasi-random arrangement of the dopants changed 12 uniform barriers by 4% on average, and 19 meV per formula unit at most."], "starting_state": {"r²SCAN+rVV10": {"a_A": 3.1, "c_A": 4.953, "c_over_a": 1.597, "mean_u": 0.3854, "least_and_most_buckling_of_a_column_A": [0.13, 0.7], "volume_per_cation_site_A3": 20.62, "by_element": {"Al": {"coordination": 3.8, "bond_A": 1.873, "bader_charge_e": 2.5}, "Li": {"coordination": 3.7, "bond_A": 1.996, "bader_charge_e": 0.87}, "P": {"coordination": 3.8, "bond_A": 1.683, "bader_charge_e": 3.43}, "N": {"coordination": 3.6, "bond_A": 1.847, "bader_charge_e": -2.44}}}, "gap_eV": {"r²SCAN+rVV10": 1.88, "HSE06": 2.71}}, "uniform_reversal": {"by the layered hexagonal structure": {"motion": "Each buckled layer flattens, and buckles the other way.", "barrier_meV_per_formula_unit": {"r²SCAN+rVV10": 160.6, "r²SCAN": 170.1, "PBEsol": 127.6, "LDA": 121.9, "HSE06": 157.7}, "polarisation_uC_per_cm2": {"r²SCAN+rVV10": 134.7, "r²SCAN": 134.5, "PBEsol": 133.5, "LDA": 135.4}, "steepest_slope_as_a_field_there_and_back_MV_per_cm": {"r²SCAN+rVV10": [23.4, 22.7], "r²SCAN": [24.8, 24.1], "PBEsol": [19.6, 19.0], "LDA": [19.4, 18.6]}, "reversed_state's_energy_meV_per_formula_unit": {"r²SCAN+rVV10": 10.6, "r²SCAN": 10.9, "PBEsol": 10.3, "LDA": 10.0}, "r²SCAN+rVV10": {"anions'_mean_travel_against_the_cations_A": 1.147, "effective_charge_of_an_anion_over_that_travel_e": -3.02, "images": {"charge_switched_uC_per_cm2": [0.0, 8.0, 20.8, 40.2, 67.5, 101.2, 133.4, 165.8, 200.7, 228.4, 248.4, 261.3, 269.4], "energy_meV_per_formula_unit": [0.0, 14.0, 52.1, 102.7, 143.9, 158.8, 156.1, 160.8, 145.2, 109.1, 62.8, 24.8, 10.6], "largest_force_left_eV_per_A": 0.07}}, "top": {"r²SCAN+rVV10": {"a_A": 3.259, "c_A": 4.209, "c_over_a": 1.292, "mean_u": 0.528, "least_and_most_buckling_of_a_column_A": [-0.17, -0.08], "volume_per_cation_site_A3": 19.35, "by_element": {"Al": {"coordination": 4.3, "bond_A": 1.917, "bader_charge_e": 2.52}, "Li": {"coordination": 4.3, "bond_A": 2.021, "bader_charge_e": 0.87}, "P": {"coordination": 4.1, "bond_A": 1.726, "bader_charge_e": 3.36}, "N": {"coordination": 4.1, "bond_A": 1.894, "bader_charge_e": -2.45}}}, "gap_eV": {"r²SCAN+rVV10": 2.08, "HSE06": 2.89}}}}, "lowest_free_path_found": {"search": "PET-MAD relaxed 10 paths, towards 1 reversed state. The one that was kept, by its r²SCAN+rVV10 top, began as the route by the layered hexagonal structure, taken by single columns. It has 14 high summits in PET-MAD, of which r²SCAN+rVV10 refined 1.", "barrier_meV_per_formula_unit": {"r²SCAN+rVV10": 64.4, "r²SCAN": 61.5, "PBEsol": 61.6, "LDA": 63.5, "HSE06": 61.6}, "PET-MAD": {"deepest_well_on_the_way_under_both_polar_states_meV_per_formula_unit": 15}, "r²SCAN+rVV10": {"barrier_eV_per_cell": 3.09, "barrier_over_the_lowest_uniform_one": 0.4, "columns_at_the_top": {"under a fifth of the way": 8, "on their way": 2, "over four fifths of the way": 14}}, "top": {"r²SCAN+rVV10": {"a_A": 3.102, "c_A": 5.027, "c_over_a": 1.62, "mean_u": 0.5251, "least_and_most_buckling_of_a_column_A": [-0.73, 0.73], "volume_per_cation_site_A3": 20.95, "by_element": {"Al": {"coordination": 3.8, "bond_A": 1.872, "bader_charge_e": 2.5}, "Li": {"coordination": 3.6, "bond_A": 1.982, "bader_charge_e": 0.87}, "P": {"coordination": 3.8, "bond_A": 1.692, "bader_charge_e": 3.39}, "N": {"coordination": 3.6, "bond_A": 1.85, "bader_charge_e": -2.44}}}, "gap_eV": {"r²SCAN+rVV10": 1.92, "HSE06": 2.74}}}, "changes": {"from": "AlN, stress-free", "the barrier to uniform reversal by the layered hexagonal structure, in meV per formula unit": {"r²SCAN+rVV10": -65.6, "r²SCAN": -64.7, "PBEsol": -66.9, "LDA": -72.2, "HSE06": -65.9, "methods_agree_on_the_sign": "yes"}, "the barrier on the lowest free path found, in meV per formula unit": {"r²SCAN+rVV10": -30.6, "r²SCAN": -29.9, "PBEsol": -30.9, "LDA": -32.5, "HSE06": -30.4, "methods_agree_on_the_sign": "yes"}, "the polarisation that reverses by the layered hexagonal structure, in μC/cm²": {"r²SCAN+rVV10": -0.3, "r²SCAN": -0.2, "PBEsol": -0.3, "LDA": -0.6, "methods_agree_on_the_sign": "too close to tell"}}, "r²SCAN+rVV10_structure_at_the_top_by_the_layered_hexagonal_structure": {"cell_A": [[9.776, 0.0, 0.0], [0.0, 11.288, 0.0], [0.0, 0.0, 8.419]], "fractional_positions": {"Al": "0.0043 0.9969 0.9678; 0.1689 0.2469 0.9633; 0.0022 0.1684 0.2173; 0.1679 0.4168 0.2070; 0.9977 0.9964 0.4604; 0.1694 0.2505 0.4637; 0.9998 0.1652 0.7104; 0.1632 0.4118 0.7209; 0.0025 0.5043 0.9570; 0.1688 0.7531 0.9503; 0.0038 0.6639 0.2222; 0.1746 0.9204 0.2297; 0.0021 0.5016 0.4712; 0.1751 0.7461 0.4805; 0.0001 0.6710 0.7066; 0.1702 0.9201 0.6982; 0.3359 0.9972 0.9764; 0.4952 0.2555 0.9481; 0.3356 0.1688 0.2267; 0.4908 0.4175 0.2172; 0.4970 0.2511 0.4803; 0.3338 0.1596 0.7020; 0.3402 0.4986 0.9215; 0.5012 0.7506 0.9505; 0.5006 0.9328 0.2255; 0.4979 0.7429 0.4829; 0.5000 0.9191 0.7039; 0.8333 0.2505 0.9590; 0.6582 0.1726 0.2031; 0.6677 0.0017 0.4704; 0.8303 0.2499 0.4702; 0.6627 0.1649 0.7253; 0.8354 0.4171 0.7112; 0.6599 0.4959 0.9457; 0.8347 0.7493 0.9663; 0.8242 0.9269 0.1987; 0.6624 0.4982 0.4852; 0.8319 0.7549 0.4644; 0.6715 0.6681 0.7084; 0.8302 0.9202 0.7279", "Li": "0.3349 0.9995 0.4542; 0.5011 0.4127 0.7011; 0.3339 0.6722 0.7352; 0.6591 0.9998 0.9612", "P": "0.3360 0.6512 0.2032; 0.3340 0.5051 0.5025; 0.8360 0.4189 0.2155; 0.6660 0.6563 0.2196", "N": "0.9964 0.0011 0.2272; 0.1645 0.2567 0.2298; 0.9976 0.1694 0.4708; 0.1800 0.4290 0.4757; 0.0024 0.0021 0.7281; 0.1629 0.2489 0.7253; 0.9984 0.1687 0.9843; 0.1689 0.4209 0.9712; 0.9872 0.4905 0.2320; 0.1951 0.7314 0.2364; 0.9995 0.6669 0.4630; 0.1580 0.9077 0.4651; 0.9984 0.5021 0.7231; 0.1591 0.7535 0.7234; 0.0036 0.6664 0.9926; 0.1656 0.9116 0.9922; 0.3326 0.0068 0.2173; 0.4993 0.2576 0.2392; 0.3306 0.1749 0.4747; 0.4826 0.4340 0.4656; 0.3340 0.9963 0.7414; 0.4967 0.2454 0.7191; 0.3337 0.1714 0.9831; 0.4964 0.4237 0.9922; 0.3242 0.5089 0.2436; 0.4997 0.7039 0.2392; 0.3350 0.6493 0.4720; 0.5079 0.9027 0.4588; 0.3241 0.4965 0.7082; 0.5132 0.7501 0.7236; 0.3354 0.6589 0.9922; 0.4934 0.9028 0.0003; 0.6695 0.0117 0.2389; 0.8318 0.2728 0.2285; 0.6682 0.1738 0.4804; 0.8345 0.4187 0.4645; 0.6647 0.0007 0.7117; 0.8373 0.2556 0.7278; 0.6652 0.1838 0.9746; 0.8341 0.4233 0.9947; 0.6840 0.5005 0.2372; 0.8118 0.7396 0.2268; 0.6701 0.6621 0.4582; 0.8348 0.9146 0.4799; 0.6779 0.5048 0.7215; 0.8337 0.7462 0.7292; 0.6656 0.6591 0.0020; 0.8417 0.9102 0.9748"}}, "run_times": ["one route's r²SCAN+rVV10 relaxations and elastic bands in our DFT code, with starts and steps from PET-MAD (96 atoms): 921 s on 8 vCPUs (AMD EPYC 9755).", "a search for paths with PET-MAD, and its r²SCAN+rVV10 saddles in our DFT code, 2 runs (96 atoms): 3,735 to 6,287 s each on 16 vCPUs (Intel Xeon 6975P-C, Intel Xeon Platinum 8488C).", "r²SCAN+rVV10 single points in our DFT code, with a search for lower electronic states and Bader charges (96 atoms): 391 s on 8 vCPUs (AMD EPYC 9755).", "the phases, bands and saddle relaxed again in r²SCAN, in our DFT code, with steps from PET-MAD (96 atoms): 380 s on 8 vCPUs (AMD EPYC 9755).", "r²SCAN single points in our DFT code, with a search for lower electronic states (96 atoms): 72 s on 8 vCPUs (AMD EPYC 9755).", "the phases, bands and saddle relaxed again in PBEsol, in our DFT code, with steps from PET-MAD (96 atoms): 422 s on 8 vCPUs (AMD EPYC 9755).", "PBEsol single points in our DFT code, with a search for lower electronic states (96 atoms): 66 s on 8 vCPUs (AMD EPYC 9755).", "the phases, bands and saddle relaxed again in LDA, in our DFT code, with steps from PET-MAD (96 atoms): 268 s on 8 vCPUs (AMD EPYC 9755).", "LDA single points in our DFT code, with a search for lower electronic states (96 atoms): 41 s on 8 vCPUs (AMD EPYC 9755).", "HSE06 single points in our DFT code, with a search for lower electronic states (96 atoms): 39 s on one H100.", "r²SCAN+rVV10 single points in our DFT code, with a search for lower electronic states and Berry phases (96 atoms): 112 s on 8 vCPUs (AMD EPYC 9755).", "r²SCAN single points in our DFT code, with a search for lower electronic states and Berry phases (96 atoms): 145 s on 8 vCPUs (AMD EPYC 9755).", "PBEsol single points in our DFT code, with a search for lower electronic states and Berry phases (96 atoms): 83 s on 8 vCPUs (AMD EPYC 9755).", "LDA single points in our DFT code, with a search for lower electronic states and Berry phases (96 atoms): 62 s on 8 vCPUs (AMD EPYC 9755)."]}